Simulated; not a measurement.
{"series": "Asymmetric high-angle grain boundaries in IrAl (CsCl type)", "what_changes": "the misorientation and the plane, drawn at random from those that fit a small cell, and not from a real film's", "about": "These values are gathered from the members' own records, and the series may have further members that aren't given here. A pair of members is compared in the methods that have both. The methods disagree on it if two put it in opposite orders, each by more than any stated margin, and it's otherwise too close to tell if one is within that margin. Signs are counted likewise. A percentage is null where the mean size is within the margin. Agreement between methods doesn't show that they're right.", "quantities": [{"quantity": "the specific resistance at 300 K, in fΩ m²", "methods_and_checks": ["Plane-wave DFT, of one flat boundary in a small repeat, which r²SCAN relaxed from learned potentials' proposals. A resistance is from the Landauer transmission, and leaves out the perfect crystals' ballistic one. We found no usable measurement of the resistance of a boundary or fault in such a compound. On elemental metals' clean boundaries this method missed its lab check, as in earlier studies, since real polycrystals resisted up to several times as much. These energies haven't been compared with measurements."], "members": [{"member": "asymmetric 21.8° boundary (1 -5 3)/(1 -17 5) (Σ21)", "note": "In r²SCAN, PBEsol, LAK and PBEsol+SOC: a crystal's potential in the slab strays from its bulk's by over 0.15 eV somewhere, so the slab may be too short.", "r²SCAN": 6.2, "PBEsol": 5.66, "LAK": 7.78, "PBEsol+SOC": 6.63}, {"member": "asymmetric 27.8° boundary (2 -8 7)/(-10 4 1) (Σ13)", "note": "In r²SCAN another form, within 0.02 J/m² of this one, resists 7% less. In r²SCAN, PBEsol, LAK and PBEsol+SOC: a crystal's potential in the slab strays from its bulk's by over 0.15 eV somewhere, so the slab may be too short. In LAK: the sum over k-points may be over 5% off.", "r²SCAN": 7.4, "PBEsol": 6.72, "LAK": 9.39, "PBEsol+SOC": 7.64}, {"member": "asymmetric 33.6° boundary (-2 -13 5)/(-3 -3 2) (Σ33)", "note": "Fewer than two of the independent searches ended on a form that r²SCAN puts within 0.03 J/m² of this one, so a lower one may well exist. In r²SCAN another form, within 0.04 J/m² of this one, resists 5% less. In r²SCAN, PBEsol, LAK and PBEsol+SOC: a crystal's potential in the slab strays from its bulk's by over 0.15 eV somewhere, so the slab may be too short.", "r²SCAN": 8.8, "PBEsol": 7.71, "LAK": 10.7, "PBEsol+SOC": 8.69}, {"member": "asymmetric 35.4° boundary (1 -4 1)/(-11 -4 5) (Σ27)", "note": "In r²SCAN, PBEsol, LAK and PBEsol+SOC: a crystal's potential in the slab strays from its bulk's by over 0.15 eV somewhere, so the slab may be too short.", "r²SCAN": 8.13, "PBEsol": 7.4, "LAK": 10.3, "PBEsol+SOC": 8.34}, {"member": "asymmetric 40.5° boundary (5 -14 3)/(-5 -13 6) (Σ23)", "note": "In r²SCAN another form, within 0.03 J/m² of this one, resists 12% less. In r²SCAN, PBEsol, LAK and PBEsol+SOC: a crystal's potential in the slab strays from its bulk's by over 0.15 eV somewhere, so the slab may be too short.", "r²SCAN": 7.69, "PBEsol": 7.04, "LAK": 9.47, "PBEsol+SOC": 8.01}, {"member": "asymmetric 43.2° boundary (5 -8 4)/(-10 -2 1) (Σ35)", "note": "In r²SCAN another form, within 0.01 J/m² of this one, resists 8% more. In r²SCAN, PBEsol, LAK and PBEsol+SOC: a crystal's potential in the slab strays from its bulk's by over 0.15 eV somewhere, so the slab may be too short. In LAK: the sum over k-points may be over 5% off.", "r²SCAN": 7.35, "PBEsol": 6.72, "LAK": 8.88, "PBEsol+SOC": 7.7}, {"member": "asymmetric 44.4° boundary (1 -11 5)/(-1 -1 1) (Σ21)", "note": "In r²SCAN another form, within 0.01 J/m² of this one, resists 29% more. In r²SCAN, PBEsol, LAK and PBEsol+SOC: a crystal's potential in the slab strays from its bulk's by over 0.15 eV somewhere, so the slab may be too short.", "r²SCAN": 6.8, "PBEsol": 6.16, "LAK": 8.19, "PBEsol+SOC": 7.22}, {"member": "asymmetric 48.2° boundary (5 -7 1)/(-1 -1 1) (Σ15)", "note": "In r²SCAN, PBEsol, LAK and PBEsol+SOC: a crystal's potential in the slab strays from its bulk's by over 0.15 eV somewhere, so the slab may be too short.", "r²SCAN": 8.04, "PBEsol": 7.36, "LAK": 9.59, "PBEsol+SOC": 8.47}, {"member": "asymmetric 48.9° boundary (1 -4 0)/(-10 -2 7) (Σ51)", "note": "In r²SCAN, PBEsol, LAK and PBEsol+SOC: a crystal's potential in the slab strays from its bulk's by over 0.15 eV somewhere, so the slab may be too short.", "r²SCAN": 8.89, "PBEsol": 8.01, "LAK": 10.5, "PBEsol+SOC": 8.75}, {"member": "asymmetric 50.1° boundary (2 -3 0)/(-2 8 -7) (Σ39)", "note": "In r²SCAN, PBEsol, LAK and PBEsol+SOC: a crystal's potential in the slab strays from its bulk's by over 0.15 eV somewhere, so the slab may be too short. In LAK: the sum over k-points may be over 5% off.", "r²SCAN": 8.74, "PBEsol": 8.11, "LAK": 10.6, "PBEsol+SOC": 9.25}, {"member": "asymmetric 52.2° boundary (3 -4 0)/(2 -11 10) (Σ75)", "note": "In r²SCAN another form, within 0.01 J/m² of this one, resists 8% less. In r²SCAN, PBEsol, LAK and PBEsol+SOC: a crystal's potential in the slab strays from its bulk's by over 0.15 eV somewhere, so the slab may be too short.", "r²SCAN": 9.71, "PBEsol": 8.8, "LAK": 11.7, "PBEsol+SOC": 9.67}, {"member": "asymmetric 52.2° boundary (5 -11 3)/(-5 -9 7) (Σ31)", "note": "Atoms in the middle between the two boundaries lie up to 0.2 Å from the crystal's sites, so the junction is strained where it meets the perfect crystals, and a longer cell may give other values. In r²SCAN another form, within 0.04 J/m² of this one, resists 17% less. In r²SCAN, PBEsol, LAK and PBEsol+SOC: a crystal's potential in the slab strays from its bulk's by over 0.15 eV somewhere, so the slab may be too short.", "r²SCAN": 10.1, "PBEsol": 8.99, "LAK": 11.8, "PBEsol+SOC": 9.57}, {"member": "asymmetric 61.9° boundary (1 -5 5)/(-7 -1 1) (Σ17)", "note": "In r²SCAN, PBEsol, LAK and PBEsol+SOC: a crystal's potential in the slab strays from its bulk's by over 0.15 eV somewhere, so the slab may be too short.", "r²SCAN": 9.51, "PBEsol": 8.31, "LAK": 11.4, "PBEsol+SOC": 9.08}], "agreement": {"margin": 0.4, "all methods": {"on_each_member's_sign": {"agree": 13, "disagree": 0}, "on_each_pair's_order": {"agree": 56, "disagree": 0, "too_close_to_tell": 22}}, "PBEsol against r²SCAN": {"on_each_member's_sign": {"agree": 13, "disagree": 0}, "on_each_pair's_order": {"agree": 63, "disagree": 0, "too_close_to_tell": 15}, "mean_difference": -0.798, "mean_absolute_difference_as_percent_of_the_mean_size": 9.7, "mean_absolute_difference_in_changes_between_members_as_percent_of_their_mean_size": 17.6}, "LAK against r²SCAN": {"on_each_member's_sign": {"agree": 13, "disagree": 0}, "on_each_pair's_order": {"agree": 63, "disagree": 0, "too_close_to_tell": 15}, "mean_difference": 1.76, "mean_absolute_difference_as_percent_of_the_mean_size": 21.4, "mean_absolute_difference_in_changes_between_members_as_percent_of_their_mean_size": 19.3}, "PBEsol+SOC against r²SCAN": {"on_each_member's_sign": {"agree": 13, "disagree": 0}, "on_each_pair's_order": {"agree": 60, "disagree": 0, "too_close_to_tell": 18}, "mean_difference": 0.128, "mean_absolute_difference_as_percent_of_the_mean_size": 3.9, "mean_absolute_difference_in_changes_between_members_as_percent_of_their_mean_size": 28.3}}}, {"quantity": "the energy, in J/m²", "methods_and_checks": ["Plane-wave DFT, of one flat boundary in a small repeat, which r²SCAN relaxed from learned potentials' proposals. A resistance is from the Landauer transmission, and leaves out the perfect crystals' ballistic one. We found no usable measurement of the resistance of a boundary or fault in such a compound. On elemental metals' clean boundaries this method missed its lab check, as in earlier studies, since real polycrystals resisted up to several times as much. These energies haven't been compared with measurements."], "members": [{"member": "asymmetric 21.8° boundary (1 -5 3)/(1 -17 5) (Σ21)", "note": "In r²SCAN, PBEsol, LAK and PBEsol+SOC: a crystal's potential in the slab strays from its bulk's by over 0.15 eV somewhere, so the slab may be too short.", "r²SCAN": 1.64, "PBEsol": 1.6, "RPBE": 1.39}, {"member": "asymmetric 27.8° boundary (2 -8 7)/(-10 4 1) (Σ13)", "note": "In r²SCAN another form, within 0.02 J/m² of this one, resists 7% less. In r²SCAN, PBEsol, LAK and PBEsol+SOC: a crystal's potential in the slab strays from its bulk's by over 0.15 eV somewhere, so the slab may be too short. In LAK: the sum over k-points may be over 5% off.", "r²SCAN": 1.67, "PBEsol": 1.64, "RPBE": 1.42}, {"member": "asymmetric 33.6° boundary (-2 -13 5)/(-3 -3 2) (Σ33)", "note": "Fewer than two of the independent searches ended on a form that r²SCAN puts within 0.03 J/m² of this one, so a lower one may well exist. In r²SCAN another form, within 0.04 J/m² of this one, resists 5% less. In r²SCAN, PBEsol, LAK and PBEsol+SOC: a crystal's potential in the slab strays from its bulk's by over 0.15 eV somewhere, so the slab may be too short.", "r²SCAN": 1.51, "PBEsol": 1.45, "RPBE": 1.26}, {"member": "asymmetric 35.4° boundary (1 -4 1)/(-11 -4 5) (Σ27)", "note": "In r²SCAN, PBEsol, LAK and PBEsol+SOC: a crystal's potential in the slab strays from its bulk's by over 0.15 eV somewhere, so the slab may be too short.", "r²SCAN": 1.64, "PBEsol": 1.59, "RPBE": 1.38}, {"member": "asymmetric 40.5° boundary (5 -14 3)/(-5 -13 6) (Σ23)", "note": "In r²SCAN another form, within 0.03 J/m² of this one, resists 12% less. In r²SCAN, PBEsol, LAK and PBEsol+SOC: a crystal's potential in the slab strays from its bulk's by over 0.15 eV somewhere, so the slab may be too short.", "r²SCAN": 1.55, "PBEsol": 1.51, "RPBE": 1.3}, {"member": "asymmetric 43.2° boundary (5 -8 4)/(-10 -2 1) (Σ35)", "note": "In r²SCAN another form, within 0.01 J/m² of this one, resists 8% more. In r²SCAN, PBEsol, LAK and PBEsol+SOC: a crystal's potential in the slab strays from its bulk's by over 0.15 eV somewhere, so the slab may be too short. In LAK: the sum over k-points may be over 5% off.", "r²SCAN": 1.61, "PBEsol": 1.56, "RPBE": 1.37}, {"member": "asymmetric 44.4° boundary (1 -11 5)/(-1 -1 1) (Σ21)", "note": "In r²SCAN another form, within 0.01 J/m² of this one, resists 29% more. In r²SCAN, PBEsol, LAK and PBEsol+SOC: a crystal's potential in the slab strays from its bulk's by over 0.15 eV somewhere, so the slab may be too short.", "r²SCAN": 1.55, "PBEsol": 1.5, "RPBE": 1.31}, {"member": "asymmetric 48.2° boundary (5 -7 1)/(-1 -1 1) (Σ15)", "note": "In r²SCAN, PBEsol, LAK and PBEsol+SOC: a crystal's potential in the slab strays from its bulk's by over 0.15 eV somewhere, so the slab may be too short.", "r²SCAN": 1.59, "PBEsol": 1.55, "RPBE": 1.34}, {"member": "asymmetric 48.9° boundary (1 -4 0)/(-10 -2 7) (Σ51)", "note": "In r²SCAN, PBEsol, LAK and PBEsol+SOC: a crystal's potential in the slab strays from its bulk's by over 0.15 eV somewhere, so the slab may be too short.", "r²SCAN": 1.69, "PBEsol": 1.65, "RPBE": 1.42}, {"member": "asymmetric 50.1° boundary (2 -3 0)/(-2 8 -7) (Σ39)", "note": "In r²SCAN, PBEsol, LAK and PBEsol+SOC: a crystal's potential in the slab strays from its bulk's by over 0.15 eV somewhere, so the slab may be too short. In LAK: the sum over k-points may be over 5% off.", "r²SCAN": 1.63, "PBEsol": 1.59, "RPBE": 1.38}, {"member": "asymmetric 52.2° boundary (3 -4 0)/(2 -11 10) (Σ75)", "note": "In r²SCAN another form, within 0.01 J/m² of this one, resists 8% less. In r²SCAN, PBEsol, LAK and PBEsol+SOC: a crystal's potential in the slab strays from its bulk's by over 0.15 eV somewhere, so the slab may be too short.", "r²SCAN": 1.59, "PBEsol": 1.54, "RPBE": 1.34}, {"member": "asymmetric 52.2° boundary (5 -11 3)/(-5 -9 7) (Σ31)", "note": "Atoms in the middle between the two boundaries lie up to 0.2 Å from the crystal's sites, so the junction is strained where it meets the perfect crystals, and a longer cell may give other values. In r²SCAN another form, within 0.04 J/m² of this one, resists 17% less. In r²SCAN, PBEsol, LAK and PBEsol+SOC: a crystal's potential in the slab strays from its bulk's by over 0.15 eV somewhere, so the slab may be too short.", "r²SCAN": 1.56, "PBEsol": 1.49, "RPBE": 1.3}, {"member": "asymmetric 61.9° boundary (1 -5 5)/(-7 -1 1) (Σ17)", "note": "In r²SCAN, PBEsol, LAK and PBEsol+SOC: a crystal's potential in the slab strays from its bulk's by over 0.15 eV somewhere, so the slab may be too short.", "r²SCAN": 1.66, "PBEsol": 1.6, "RPBE": 1.39}], "agreement": {"margin": 0.03, "all methods": {"on_each_member's_sign": {"agree": 13, "disagree": 0}, "on_each_pair's_order": {"agree": 51, "disagree": 0, "too_close_to_tell": 27}}, "PBEsol against r²SCAN": {"on_each_member's_sign": {"agree": 13, "disagree": 0}, "on_each_pair's_order": {"agree": 55, "disagree": 0, "too_close_to_tell": 23}, "mean_difference": -0.0477, "mean_absolute_difference_as_percent_of_the_mean_size": 3.0, "mean_absolute_difference_in_changes_between_members_as_percent_of_their_mean_size": 19.2}, "RPBE against r²SCAN": {"on_each_member's_sign": {"agree": 13, "disagree": 0}, "on_each_pair's_order": {"agree": 52, "disagree": 0, "too_close_to_tell": 26}, "mean_difference": -0.253, "mean_absolute_difference_as_percent_of_the_mean_size": 15.7, "mean_absolute_difference_in_changes_between_members_as_percent_of_their_mean_size": 16.0}}}]}